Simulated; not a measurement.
{"formula": "SrSnO3", "space_group": "I4/mcm", "property": "pair of antisites", "of": {"defect": "Sn and Sr on each other's sites", "charge": 0}, "method": {"name": "r²SCAN supercell, relaxed in a fixed cell", "program": "dft", "known_error": "It wasn't checked against measurement; in seven tests a larger cell changed it by up to 0.34 eV, and may change it by more where the two atoms aren't neighbours or leave their sites."}, "notes": ["Only the neutral defect was calculated, though in a crystal with a gap a charged one may cost less.", "The values leave out spin–orbit coupling.", "The remaining notes are on the crystal's structure and ground state.", "A real form can lie above another if it is made at high pressure or temperature. DFT can also misrank two forms, as r²SCAN puts rutile above anatase, and hcp Co above bcc.", "The gap in r²SCAN is typically 20 to 30% too narrow, by our tests."], "values": {"energy_to_exchange_two_nearby_atoms_eV": null}, "structure": {"cell": {"a": 5.675, "c": 8.225}, "sites": [["Sr", "4b", 0, 0.5, 0.25], ["Sn", "4c", 0, 0, 0], ["O", "4a", 0, 0, 0.25], ["O", "8h", 0.1979, 0.6979, 0]], "relaxed_in": "r²SCAN", "starting_structure": "a calculated one from the Materials Project"}, "ground_state": {"method": "r²SCAN", "program": "dft", "energy_above_hull_meV_per_atom": 7, "magnetic_order": "none"}, "notes_on_the_results": {"notes": ["Its energy isn't settled. The crystal itself has a lower form, into which the defect lets it relax. With both atoms back on their own sites, the supercell of 80 atoms relaxes to 4 meV per atom under the crystal, or 0.33 eV in all. There O has moved furthest, by 0.35 Å, and to within 0.1 Å the space group is P2_1/m. In a supercell of 80 atoms that repeats every 11.4 Å, the calculation gave 4.67 eV for the exchange of Sn–Sr (3.50 Å). The swap is set against the supercell relaxed without it, which lies 0.33 eV under the undistorted crystal. A lone swap's energy in this crystal may be very different, so nothing here counts as a value. A learned potential (PET-OMat) finds the crystal itself ready to distort, as DFT does, so DFT started from the undistorted crystal. Other minima weren't looked for, and one may be lower.", "The remaining notes are on the crystal's structure and ground state.", "The crystal lies 7 meV per atom above another structure of this formula, a measured one (COD 9014162) in space group Pnma."]}, "run_times": {"this_property": ["The learned potential PET-OMat, relaxations of a supercell with an antisite pair (80 atoms, 1 defect position): 28 s on 16 vCPUs (Intel Xeon).", "r²SCAN relaxation in a fixed cell, 2 runs (80 atoms, 2×2×2 k-mesh): 42 s (5 steps) and 1.7 min (12 steps) on 16 vCPUs (AMD EPYC).", "r²SCAN single point, 4 runs (80 atoms): from 49 s to 71 s (both of those: 16 k-points) on 16 vCPUs (AMD EPYC), summing to 3.8 min.", "r²SCAN single point, 2 runs (10 atoms): 7 s (4×4×4 k-mesh) and 8 s (128 k-points) on 4 vCPUs (AMD EPYC).", "Together these used 1.8 vCPU-hours.", "Its runs, timed or not, include those on the perfect crystal."]}}